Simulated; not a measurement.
{"formula": "Au3Ge2Sb2", "space_group": "P-1", "property": "relaxed structure and formation energy", "method": {"name": "r²SCAN", "program": "dft", "known_error": "On compounds other than oxides and halides in our tests, it missed measured formation enthalpies by 0.06 eV per atom and volumes by 1.6% on average. Its competing phases and elements may have used any of our builds. Put on one zero, their energies agreed within 0.13 meV per atom in nine of ten, but about one magnetic run in fifty ended in another state."}, "notes": ["A learned potential took the relaxation's first steps, and DFT finished it. No distortion of lower symmetry was looked for, except any that an order of spins or orbitals brings, so the crystal may be unstable against one.", "The values with spin–orbit coupling rest on a further run, with no atom moved. All the others leave it out.", "The hull is built from a list of measured and predicted phases of these elements, in the same method. Most of those were relaxed by a learned potential and then loosely by DFT, which in a few left the potential's cell as it was.", "In our tests the cohesive energies of 22 transition metals missed by 0.4 eV per atom on average, and a compound carries its elements' errors in proportion.", "The states at the Fermi level are averaged over about 0.1 eV.", "A label such as Au1 counts that element's sites, in the structure's order.", "The crystal's structure is within 0.1 Å of space group C2/m.", "The formation energy is relative to fcc Au, diamond Ge and rhombohedral Sb.", "Our list of phases has no other structure of this formula, so none was compared."], "values": {"formation_energy_eV_per_atom": 0.083, "energy_above_hull_meV_per_atom": 123, "cohesive_energy_eV_per_atom": 3.22, "band_gap_eV": 0.0, "states_at_fermi_level_per_eV_per_atom": 0.39, "unenhanced_sommerfeld_coefficient_mJ_per_K2_per_mol_of_atoms": 0.91, "density_g_per_cm3": 10.72, "volume_Å3_per_atom": 21.68, "magnetic_order": "none", "formation_energy_with_spin_orbit_eV_per_atom": 0.076, "band_gap_with_spin_orbit_eV": 0.0, "states_at_fermi_level_with_spin_orbit_per_eV_per_atom": 0.39, "dimensions_of_bonding": 3, "is_polar": false, "nearest_neighbours_Å": {"Au–Ge": 2.66, "Au–Sb": 2.75}, "neighbours": {"Au1": "4 Ge (2 at 2.72 and 2 at 2.73 Å) and 2 Sb at 2.75 Å", "Au2": "3 Ge (2 at 2.66 and 1 at 2.68 Å), 2 Sb at 2.81 Å and 1 Au at 2.88 Å", "Ge": "5 Au at 2.66 to 2.73 Å and 1 Sb at 3.09 Å", "Sb": "3 Au (1 at 2.75 and 2 at 2.81 Å), 2 Sb at 3.07 and 3.08 Å and 1 Ge at 3.09 Å"}, "shortest_distances_of_other_pairs_Å": {"Ge–Ge": 3.65}, "lowest_mixture_of_other_formulas": [{"formula": "AuGeSb", "space_group": "C2", "share_of_atoms": 0.857, "formation_energy_eV_per_atom": -0.046, "structure_is_by_analogy": true}, {"formula": "Au", "share_of_atoms": 0.143}], "energy_above_that_mixture_meV_per_atom": 123}, "structure": {"cell": {"a": 4.062, "b": 6.514, "c": 6.38, "alpha": 79.2, "beta": 71.83, "gamma": 72.04}, "sites": [["Au", "1a", 0, 0, 0], ["Au", "2i", 0.1328, 0.4678, 0.2682], ["Ge", "2i", 0.4136, 0.284, 0.8864], ["Sb", "2i", 0.285, 0.8304, 0.5986]], "relaxed_in": "r²SCAN", "before_relaxation": {"source": "a calculated one from the Alexandria database", "space_group": "P-1", "cell": {"a": 4.101, "b": 6.421, "c": 6.534, "alpha": 80.75, "beta": 72.43, "gamma": 72.83}, "sites": [["Au", "1a", 0, 0, 0], ["Au", "2i", 0.1332, 0.4825, 0.2745], ["Ge", "2i", 0.3933, 0.2856, 0.9094], ["Sb", "2i", 0.2743, 0.8286, 0.5973]]}}, "notes_on_the_results": {"notes": ["No lower state came from starting with parallel or opposed spins."]}, "run_times": {"relaxation_and_ground_state": ["The learned potential PET-MAD, first guess at the structure, which DFT may not use (7 atoms): 10 s on 4 vCPUs (AMD EPYC).", "r²SCAN single point, 3 runs (7 atoms): from 19 s to 23 s (both of those: 256 k-points, light settings) on 4 vCPUs (Intel Xeon), summing to 64 s.", "r²SCAN single point, 8 runs (spin-polarised, light settings): from 13 s (7 atoms, 256 k-points) to 33 s (14 atoms, 128 k-points) on 16 vCPUs (Intel Xeon), summing to 3.1 min.", "r²SCAN relaxation, 3 runs (7 atoms): from 26 s (270 k-points, 8 steps) to 76 s (660 k-points, 8 steps) on 16 vCPUs (Intel Xeon), summing to 2.5 min.", "r²SCAN single point with band energies (7 atoms, 360 k-points, bands at 754 k-points): 30 s on 16 vCPUs (Intel Xeon).", "r²SCAN single point with density of states (7 atoms, 140 k-points, 1,120-point k-mesh for the density of states): 15 s on 16 vCPUs (Intel Xeon).", "r²SCAN+SOC single point with density of states (7 atoms, 140 k-points, 1,120-point k-mesh for the density of states): 68 s on 16 vCPUs (Intel Xeon).", "Together these used 2.1 vCPU-hours."]}}